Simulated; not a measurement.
{"film": "amorphous In–Ga–Zn oxide (In:Ga:Zn = 1:3:2)", "defect": "one added H", "method": "Plane-wave PAW DFT in VASP 6.6.1, with the potentials In_d, Ga_d_GW, Zn, O and H, at 450 eV, in a periodic amorphous cell of about 72 metal atoms, made self-consistent at the one k-point (¼, ¼, ¼). Each run begins with a rough one in PBEsol, which in a charged cell gives a BRMIX warning, as it starts from neutral atoms. Every run is a single point at a structure that r²SCAN relaxed in our DFT code, in a cell that a learned potential had quenched. A defect's structure is a minimum from a search about one site. It needn't be the lowest there, nor its charge the stable one. The cell has one defect for about 100 O, and a uniform background cancels any charge. Its O are matched to the perfect film's by the least movement, which also names any vacant site, and a distance from the defect is from the nearest of that site and its H. r²SCAN and LAK are meta-GGAs, and HSE06 is a screened hybrid. A shift is a core electron's binding energy, as XPS sees it, less its element's mean in the perfect cell. An initial-state shift has no hole, and is that of the depth of r²SCAN's 1s level, for the metals too. A shift with the hole comes from the cost in total energy of taking an electron from one atom's O 1s, In 3d, Ga 2p or Zn 2p shell and out of the cell, while the valence electrons relax, without spin, and the atoms and the other core electrons are held. That cost less the 1s level's depth is set against its mean over eight O, or two atoms of that metal, drawn at random from the perfect cell, and the difference is added to the initial-state shift. A defect's cell is aligned with the perfect one on the levels of the half of the atoms that lie furthest from the defect. The atoms described are any hydroxyl's O, the nearest metal to any H on metal and, where electrons are trapped, the nearby metal or pair of metals whose spheres gain most s electrons in r²SCAN. Beside an H, those must also match the metals that hold the electrons in our DFT code. If that leaves no O or no metal, the most changed one is added, which is that within 4 Å whose 1s level the defect moves most, up or down. In, Ga and Zn count as bonded to O within 2.65, 2.35 and 2.5 Å, and to H within 2.45, 2.2 and 2.25, and H to O within 1.3.", "film's_making": "The film is modelled by 8 cubic, periodic and stoichiometric cells of 168 atoms, with no surface and no hydrogen of their own. A learned potential cooled each from a melt, at 10 K/ps from 1,900 to 700 K, at no pressure. r²SCAN relaxed the cells to zero pressure, though a cube keeps a shear stress of about 1 GPa, and aged them: it put a vacancy (neutral, and +2) or a proton at each O, or a hydride beside each metal atom, relaxed, undid that and relaxed again, and kept any form that was over 0.04 eV lower with no O–O or metal–metal bond. A wider search can still find lower ones. A sputtered or ALD film isn't made so, and its structure may differ.", "known_errors": "An initial-state shift can have the wrong sign beside a defect: in our first 450 or so defects, r²SCAN's hole added 0.4 to 1.0 eV at a hydroxyl, and took 0.3 to 1.0 eV from a metal with trapped electrons, 0.2 ± 0.1 from a hydride's metal and 0.1 ± 0.2 from an O beside a vacancy. Beside a charged defect that was alone, with no free carriers, the shifts would be roughly 0.2 eV higher for each positive charge and lower for each negative one, which can be 100% of them, and that isn't added. The few drawn atoms leave the zero of the shifts with a hole unsure by about 0.04 eV, or 8% of a shift of 0.5 eV. In five defects' cells, a cutoff of 600 eV or four k-points moved r²SCAN's shifts by at most 0.01 eV, or 2% of their mean size. Between gases, such shifts were within about 5% of those of PySCF with all electrons, though each metal had only two or three gases. No larger cell was tried, and no second code has repeated a film.", "lab_check": "Against hydroxyls' measured O 1s shifts in eight crystalline hydroxides and oxyhydroxides, r²SCAN's were 14% (0.16 eV) off on average, mostly too small, which passes our bar of 25%. LAK's and HSE06's were 12% off. In amorphous InGaZnO₄, ZnGa₂O₄ and ZnAl₂O₄, seven separations of O 1s from a metal's line, less the same in that metal's own oxide, were 92% (0.23 eV) off in r²SCAN, which misses that bar, though the sources themselves scatter by 0.1 to 0.3 eV. The shifts of metal–metal bonds in GaSe and InSe had the right sign and were 33% too small, but are too few for a test. No shift at a vacancy or a hydride was checked.", "series": "XPS shifts: added H atoms in amorphous In–Ga–Zn oxide (In:Ga:Zn = 1:3:2)", "cell": {"name": "cell 1, site 145", "atoms_with_no_defect": "In12 Ga36 Zn24 O96", "side_Å": 12.82, "film's_density_g/cm³": 5.48}, "charge": "−1", "hydrogen_is": "H on metal", "atoms_within_4_Å_of_the_defect_or_described_below,_by_their_numbers_in_this_cell,_xyz_in_Å": "H 168: 0.00 0.00 0.00; Zn 61: 0.40 1.07 1.22; In 7: 0.35 0.40 -1.73; O 150: -0.97 2.26 0.26; O 111: 1.09 -1.60 -1.69; O 76: 2.17 -0.73 1.19; O 126: -0.50 -2.37 0.93; Ga 39: -0.14 -2.68 -0.85; O 130: -0.02 0.12 2.92; O 86: -2.85 -0.60 1.19; O 79: -1.64 0.71 -2.63; In 3: 1.01 -1.90 2.39; Zn 69: 2.82 -1.42 -0.72; O 166: 2.62 1.15 -1.55; O 145: -1.79 -2.28 -1.50; Zn 56: -1.77 -0.83 2.68; O 123: 1.60 2.62 1.33; O 75: 0.40 2.50 -2.29; Ga 43: -2.98 -1.81 -0.14; In 6: 0.68 3.49 -0.38; Ga 12: -2.46 2.95 -0.50; O 110: 1.07 0.13 -3.74", "about_this_form": ["This form is a minimum in r²SCAN, but not in HSE06. Relaxing it in HSE06 in our DFT code led to another structure, with a move of 0.5 Å. All values here, HSE06's included, are at r²SCAN's structure.", "This form came from a search for H on metal, which usually isn't the lowest at this charge: in r²SCAN a hydroxyl beside a metal–metal bond is often lower."], "atoms": [{"line": "O 1s of atom 76", "is": "the most changed O within 4 Å", "neighbours_(and_how_many_O_each_metal_has)": "Ga at 1.84 Å (4 O), In at 2.03 Å (5 O), Zn at 2.13 Å (5 O)", "from_the_defect_Å": 2.58, "in_the_perfect_film": "Ga at 1.86 Å (4 O), Zn at 2.00 Å (4 O), In at 2.06 Å (5 O), Zn at 2.25 Å (5 O)", "moved_from_there_Å": 0.09, "initial-state_shift_in_r²SCAN_eV": -0.23, "of_which_the_change_from_the_perfect_film_eV": -0.49, "shift_with_the_hole_eV": {"r²SCAN": -0.31, "LAK": -0.33, "HSE06": -0.31}}, {"line": "Zn 2p of atom 61", "is": "the nearest metal to an H on metal", "neighbours": "O at 1.96, 1.98 and 2.06 Å; H at 1.67 Å; nearest metal In at 2.92 Å", "from_the_defect_Å": 1.67, "in_the_perfect_film": "O at 1.89, 1.97, 2.00 and 2.01 Å; nearest metal In at 2.94 Å", "moved_from_there_Å": 0.64, "initial-state_shift_in_r²SCAN_eV": 0.5, "of_which_the_change_from_the_perfect_film_eV": 0.67, "shift_with_the_hole_eV": {"r²SCAN": 0.19, "LAK": 0.17, "HSE06": 0.19}}], "other_atoms_within_4_Å": {"columns": "the atom (and its neighbours), its distance from the defect in Å, its initial-state shift in r²SCAN, and the change in that from the perfect film, in eV", "rows": ["In 7 (5 O and 1 H, was 6 O) 1.81 -0.03 0.57", "O 150 (InGaZn, was In2Zn) 2.48 -0.98 -0.02", "O 111 (InGa2Zn, was InGaZn) 2.57 -0.12 -0.06", "O 126 (In2Ga) 2.60 -0.07 -0.26", "Ga 39 (4 O) 2.82 -0.29 -0.09", "O 130 (InGaZn2) 2.92 0.70 0.11", "O 86 (GaZn2) 3.14 -0.43 -0.01", "O 79 (InGa2) 3.17 -0.05 0.04", "In 3 (5 O) 3.22 0.20 -0.20", "Zn 69 (5 O) 3.23 -0.71 -0.07", "O 166 (In2Ga) 3.25 -0.60 -0.06", "O 145 (Ga2Zn) 3.26 0.01 -0.15", "Zn 56 (4 O) 3.32 0.26 0.08", "O 123 (InZn3) 3.34 -0.17 0.09", "O 75 (In3Ga) 3.41 -0.01 0.27", "Ga 43 (4 O) 3.49 -0.22 -0.11", "In 6 (5 O) 3.58 -0.72 -0.15", "Ga 12 (4 O) 3.88 -0.45 -0.33", "O 110 (In2GaZn, was InGaZn) 3.89 -0.06 -0.10"]}, "initial-state_shifts_in_r²SCAN_of_the_cell's_96_O": {"mean_change_from_the_perfect_film_of_the_12_within_4_Å_eV": -0.05, "greatest_eV": {"here": 0.81, "at_the_same_sites_in_the_perfect_film": 0.79}, "number_over_+0.8_eV": {"here": 1, "at_the_same_sites_in_the_perfect_film": 0}}, "rough_addition_to_the_shifts_beside_the_defect_if_it_were_alone,_with_no_background_or_free_carriers,_as_a_point_charge_in_the_film's_calculated_static_permittivity_eV": -0.23, "mean_seconds_for_one_hole_on_16_vCPUs,_with_the_last_two_starting_from_r²SCAN's_orbitals": {"the start in PBEsol": 343, "r²SCAN": 559, "LAK": 475, "HSE06": 3540}, "run_times": ["r²SCAN ground state, with core levels and field gradients, in VASP, 2 runs (168 to 169 atoms): 459 to 764 s each on 16 vCPUs (AMD EPYC, Intel Xeon).", "single points with a core hole in r²SCAN, then LAK, then HSE06, in VASP, 2 runs (169 atoms): 4,912 to 4,926 s each on 16 vCPUs (AMD EPYC).", "LAK ground state, with core levels and field gradients, in VASP (169 atoms): 789 s on 16 vCPUs (AMD EPYC).", "HSE06 ground state, with core levels and field gradients, in VASP (169 atoms): 2,683 s on 16 vCPUs (Intel Xeon)."]}